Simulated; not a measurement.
{"formula": "LaScGeO5", "space_group": "C2/c", "property": "infrared spectrum", "method": {"name": "r²SCAN, from the harmonic vibrations at Γ and the Born charges", "program": "dft", "known_error": "In our tests of r²SCAN on 200 measured infrared and Raman lines of 41 crystals, half of the frequencies were within 1.6% and nine in ten within 7%, soft ones worst, but no intensity was compared with a measurement."}, "notes": ["By symmetry, the optical modes are 9Ag + 12Bg, seen in Raman spectra alone; and 11Au + 13Bu, seen in infrared spectra alone.", "Only a few kinds of bond are examined in naming a mode's motion, so it may also stretch others.", "The lines are at their harmonic, transverse frequencies. Stability away from Γ wasn't calculated. Intensities are areas, averaged over directions and for a mole of the formula as it's written. A relative one has the largest as 100, and is null where symmetry forbids the line. Brackets give the direction of the field that is absorbed. Only the main shares of the kinetic energy are given.", "The remaining notes are on the crystal's structure and ground state.", "The gap in r²SCAN is typically 20 to 30% too narrow, by our tests."], "values": {"infrared_active_lines": 24, "strongest_line_cm-1": 540, "its_intensity_km_per_mol": 1187, "total_intensity_km_per_mol": 7141, "highest_polar_longitudinal_frequency_cm-1": 794, "lines": [{"frequency_cm-1": 32, "symmetry": "Bg", "relative_intensity": null, "raman_active": true, "kinetic_energy": "La 84%, O 15%"}, {"frequency_cm-1": 56, "symmetry": "Bu (⊥ b)", "relative_intensity": 12, "raman_active": false, "kinetic_energy": "La 50%, O 26%, Sc 19%"}, {"frequency_cm-1": 96, "symmetry": "Bg", "relative_intensity": null, "raman_active": true, "kinetic_energy": "O 51%, Ge 33%, La 16%"}, {"frequency_cm-1": 123, "symmetry": "Ag", "relative_intensity": null, "raman_active": true, "kinetic_energy": "La 58%, Ge 22%, O 20%"}, {"frequency_cm-1": 135, "symmetry": "Bu (⊥ b)", "relative_intensity": 12, "raman_active": false, "kinetic_energy": "La 44%, O 25%, Ge 19%"}, {"frequency_cm-1": 136, "symmetry": "Au (∥ b)", "relative_intensity": 5, "raman_active": false, "kinetic_energy": "O 34%, La 27%, Sc 26%"}, {"frequency_cm-1": 137, "symmetry": "Bg", "relative_intensity": null, "raman_active": true, "kinetic_energy": "La 66%, Ge 20%"}, {"frequency_cm-1": 172, "symmetry": "Bu (⊥ b)", "relative_intensity": 15, "raman_active": false, "kinetic_energy": "O 74%"}, {"frequency_cm-1": 177, "symmetry": "Bg", "relative_intensity": null, "raman_active": true, "kinetic_energy": "O 83%", "motion": "turns GeO₄ groups"}, {"frequency_cm-1": 196, "symmetry": "Ag", "relative_intensity": null, "raman_active": true, "kinetic_energy": "La 38%, Ge 31%, O 30%", "motion": "shifts GeO₄ groups"}, {"frequency_cm-1": 198, "symmetry": "Bu (⊥ b)", "relative_intensity": 0, "raman_active": false, "kinetic_energy": "O 66%, Ge 18%"}, {"frequency_cm-1": 205, "symmetry": "Au (∥ b)", "relative_intensity": 4, "raman_active": false, "kinetic_energy": "O 67%, La 19%", "motion": "turns GeO₄ groups"}, {"frequency_cm-1": 209, "symmetry": "Bg", "relative_intensity": null, "raman_active": true, "kinetic_energy": "Ge 58%, O 24%, La 18%", "motion": "shifts GeO₄ groups"}, {"frequency_cm-1": 216, "symmetry": "Bu (⊥ b)", "relative_intensity": 19, "raman_active": false, "kinetic_energy": "Sc 46%, O 28%, Ge 22%"}, {"frequency_cm-1": 247, "symmetry": "Bg", "relative_intensity": null, "raman_active": true, "kinetic_energy": "O 75%, Ge 25%"}, {"frequency_cm-1": 249, "symmetry": "Au (∥ b)", "relative_intensity": 38, "raman_active": false, "kinetic_energy": "Sc 61%, O 35%"}, {"frequency_cm-1": 261, "symmetry": "Bu (⊥ b)", "relative_intensity": 39, "raman_active": false, "kinetic_energy": "O 69%, Sc 31%", "motion": "stretches Sc–O"}, {"frequency_cm-1": 265, "symmetry": "Bu (⊥ b)", "relative_intensity": 17, "raman_active": false, "kinetic_energy": "Sc 67%, O 27%"}, {"frequency_cm-1": 266, "symmetry": "Ag", "relative_intensity": null, "raman_active": true, "kinetic_energy": "O 86%", "motion": "turns GeO₄ groups"}, {"frequency_cm-1": 287, "symmetry": "Bu (⊥ b)", "relative_intensity": 9, "raman_active": false, "kinetic_energy": "O 46%, Sc 46%"}, {"frequency_cm-1": 289, "symmetry": "Au (∥ b)", "relative_intensity": 12, "raman_active": false, "kinetic_energy": "Sc 73%, O 22%"}, {"frequency_cm-1": 294, "symmetry": "Bg", "relative_intensity": null, "raman_active": true, "kinetic_energy": "O 99%", "motion": "turns GeO₄ groups"}, {"frequency_cm-1": 327, "symmetry": "Ag", "relative_intensity": null, "raman_active": true, "kinetic_energy": "O 100%", "motion": "bends GeO₄ groups"}, {"frequency_cm-1": 336, "symmetry": "Au (∥ b)", "relative_intensity": 64, "raman_active": false, "kinetic_energy": "O 59%, Ge 23%, Sc 16%"}, {"frequency_cm-1": 359, "symmetry": "Au (∥ b)", "relative_intensity": 23, "raman_active": false, "kinetic_energy": "O 72%, Sc 24%", "motion": "bends GeO₄ groups"}, {"frequency_cm-1": 363, "symmetry": "Bu (⊥ b)", "relative_intensity": 43, "raman_active": false, "kinetic_energy": "O 76%, Ge 17%", "motion": "bends GeO₄ groups"}, {"frequency_cm-1": 370, "symmetry": "Ag", "relative_intensity": null, "raman_active": true, "kinetic_energy": "O 94%", "motion": "bends GeO₄ groups"}, {"frequency_cm-1": 373, "symmetry": "Au (∥ b)", "relative_intensity": 1, "raman_active": false, "kinetic_energy": "O 92%", "motion": "bends GeO₄ groups"}, {"frequency_cm-1": 399, "symmetry": "Ag", "relative_intensity": null, "raman_active": true, "kinetic_energy": "O 92%"}, {"frequency_cm-1": 406, "symmetry": "Bu (⊥ b)", "relative_intensity": 28, "raman_active": false, "kinetic_energy": "O 62%, Ge 23%", "motion": "bends GeO₄ groups"}, {"frequency_cm-1": 420, "symmetry": "Bg", "relative_intensity": null, "raman_active": true, "kinetic_energy": "O 79%, Ge 18%", "motion": "bends GeO₄ groups"}, {"frequency_cm-1": 422, "symmetry": "Au (∥ b)", "relative_intensity": 0, "raman_active": false, "kinetic_energy": "O 50%, Sc 42%"}, {"frequency_cm-1": 425, "symmetry": "Bg", "relative_intensity": null, "raman_active": true, "kinetic_energy": "O 92%", "motion": "bends GeO₄ groups"}, {"frequency_cm-1": 524, "symmetry": "Ag", "relative_intensity": null, "raman_active": true, "kinetic_energy": "O 94%"}, {"frequency_cm-1": 528, "symmetry": "Au (∥ b)", "relative_intensity": 26, "raman_active": false, "kinetic_energy": "O 64%, Sc 36%", "motion": "stretches Sc–O"}, {"frequency_cm-1": 540, "symmetry": "Bu (⊥ b)", "relative_intensity": 100, "raman_active": false, "kinetic_energy": "O 85%", "motion": "stretches Sc–O"}, {"frequency_cm-1": 648, "symmetry": "Bg", "relative_intensity": null, "raman_active": true, "kinetic_energy": "O 94%", "motion": "stretches Sc–O"}, {"frequency_cm-1": 678, "symmetry": "Bu (⊥ b)", "relative_intensity": 54, "raman_active": false, "kinetic_energy": "O 84%, Ge 16%", "motion": "stretches Ge–O antisymmetrically"}, {"frequency_cm-1": 695, "symmetry": "Bg", "relative_intensity": null, "raman_active": true, "kinetic_energy": "O 85%, Ge 15%", "motion": "stretches Ge–O antisymmetrically"}, {"frequency_cm-1": 705, "symmetry": "Au (∥ b)", "relative_intensity": 50, "raman_active": false, "kinetic_energy": "O 82%, Ge 18%", "motion": "stretches Ge–O antisymmetrically"}, {"frequency_cm-1": 722, "symmetry": "Ag", "relative_intensity": null, "raman_active": true, "kinetic_energy": "O 84%, Ge 16%", "motion": "stretches Ge–O antisymmetrically"}, {"frequency_cm-1": 724, "symmetry": "Bu (⊥ b)", "relative_intensity": 29, "raman_active": false, "kinetic_energy": "O 85%, Ge 15%", "motion": "stretches Ge–O antisymmetrically"}, {"frequency_cm-1": 770, "symmetry": "Au (∥ b)", "relative_intensity": 0, "raman_active": false, "kinetic_energy": "O 99%", "motion": "stretches Ge–O symmetrically"}, {"frequency_cm-1": 777, "symmetry": "Ag", "relative_intensity": null, "raman_active": true, "kinetic_energy": "O 100%", "motion": "stretches Ge–O symmetrically"}, {"frequency_cm-1": 790, "symmetry": "Bg", "relative_intensity": null, "raman_active": true, "kinetic_energy": "O 88%", "motion": "stretches Ge–O antisymmetrically"}]}, "structure": {"cell": {"a": 6.872, "b": 9.302, "c": 7.276, "beta": 111.63}, "sites": [["La", "4e", 0, 0.3281, 0.25], ["Sc", "4a", 0, 0, 0], ["Ge", "4e", 0, 0.6785, 0.25], ["O", "4e", 0, 0.087, 0.25], ["O", "8f", 0.1109, 0.2124, 0.6165], ["O", "8f", 0.1757, 0.4372, 0.9249]], "relaxed_in": "r²SCAN", "starting_structure": "a calculated one from the Alexandria database"}, "ground_state": {"method": "r²SCAN", "program": "dft", "energy_above_hull_meV_per_atom": 9, "magnetic_order": "none"}, "notes_on_the_results": {"notes": ["The Born charges, as means over directions and each element's atoms, are 4.09 for La, 4.07 for Sc, 3.30 for Ge and −2.29 for O. A line's dipole needn't follow from the mean Born charges, since their principal values run from 3.34 to 4.92 for La, from 3.44 to 4.99 for Sc and from −3.72 to −1.34 for O."]}, "run_times": {"this_property": ["r²SCAN DFPT Γ-point phonons, permittivity and Born charges with their ground state (16 atoms, 45 k-points, further k-points of its own for the field's response): 31 s on 16 vCPUs (AMD EPYC)."]}}